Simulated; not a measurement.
{"formula": "CsRbB2Cl8", "space_group": "P-3", "property": "electric field gradients and quadrupole couplings", "method": {"name": "r²SCAN+rVV10", "program": "dft", "known_error": "In our tests on 74 crystals, 83 quadrupole couplings of various elements lay typically 10% from the measured ones, and within 25% four times in five, though small ones can be far off."}, "notes": ["The gradients are for atoms at rest. Vzz is the tensor's principal value of largest size. A coupling is the size of eQVzz/h, for the isotope's tabulated quadrupole moment Q (Stone, IAEA, INDC(NDS)-0833, 2021). A site's number counts its element's sites in the structure's order.", "The remaining notes are on the crystal's structure and ground state.", "The gap of a halide in r²SCAN+rVV10 is typically 25 to 35% too narrow, by our tests."], "values": {"sites": {"Cs": {"Vzz_1e21_V_per_m2": 5.35, "asymmetry": 0.0, "isotope": "133Cs", "quadrupole_coupling_size_MHz": 0.444, "highest_NQR_line_MHz": 0.095}, "Rb": {"Vzz_1e21_V_per_m2": -0.71, "asymmetry": 0.0, "isotope": "87Rb", "quadrupole_coupling_size_MHz": 2.3, "highest_NQR_line_MHz": 1.15}, "B": {"Vzz_1e21_V_per_m2": -0.086, "asymmetry": 0.0, "isotope": "11B", "quadrupole_coupling_size_MHz": 0.084, "highest_NQR_line_MHz": 0.042}, "Cl1": {"Vzz_1e21_V_per_m2": 21.6, "asymmetry": 0.0, "Vzz_axis": "along c (towards a neighbouring B)", "isotope": "35Cl", "quadrupole_coupling_size_MHz": 42.7, "highest_NQR_line_MHz": 21.3}, "Cl2": {"Vzz_1e21_V_per_m2": 21.2, "asymmetry": 0.07, "Vzz_axis": "towards a neighbouring B", "isotope": "35Cl", "quadrupole_coupling_size_MHz": 41.8, "highest_NQR_line_MHz": 20.9}}}, "structure": {"cell": {"a": 6.254, "c": 9.726}, "sites": [["Cs", "1a", 0, 0, 0], ["Rb", "1b", 0, 0, 0.5], ["B", "2d", "1/3", "2/3", 0.2247], ["Cl", "2d", "1/3", "2/3", 0.0342], ["Cl", "6g", 0.0265, 0.4214, 0.2876]], "relaxed_in": "r²SCAN+rVV10", "starting_structure": "a calculated one from the Alexandria database"}, "ground_state": {"method": "r²SCAN+rVV10", "program": "dft", "energy_above_hull_meV_per_atom": 19, "magnetic_order": "none"}, "notes_on_the_results": {"notes": ["By Löwdin's projections, Cl1's p orbital along the axis of Vzz holds 1.47 electrons, and the two across it 1.88 each on average; Cl2's p orbital along the axis of Vzz holds 1.49 electrons, and the two across it 1.91 each on average. These counts move charge from anions to cations, so they compare only between sites with like neighbours, and to about 0.03 electron. In our tests such counts followed large changes of a gradient, but not always those of about 10%."]}, "run_times": {"this_property": ["r²SCAN+rVV10 single point with electric field gradients (12 atoms, 150 k-points): 8 s on 16 vCPUs (Intel Xeon).", "r²SCAN+rVV10 single point (12 atoms, 150 k-points): 13 s on 16 vCPUs (Intel Xeon).", "Together these used 5.6 vCPU-minutes."]}}